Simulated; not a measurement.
{"formula": "Ba5Si8O21", "space_group": "C2/c", "property": "barrier to an ion's migration", "of": {"ion": "Ba", "charge": 2, "mechanism": "vacancy", "path": "the easiest that leads in all three directions"}, "method": {"name": "r²SCAN in a supercell, on paths from nudged elastic bands in the learned potential PET-MAD", "program": "The DFT code, with UPET 0.3.1 and ASE 3.30 for the paths", "known_error": "For doubly charged ions in crystals without moments we have compared only four barriers with measurements, which plain r²SCAN missed by 0.1 to 0.3 eV, three of them too low."}, "notes": ["The barrier is the least energy, above the lowest form of one isolated vacancy, at which the hops that were found join into one network in three directions. The energy to make the vacancy, its binding to other defects, and zero-point motion are left out.", "The supercell has 136 atoms and repeats every 9.4 Å, with the crystal's lattice held. The vacancy is made by removing Ba²⁺, against a uniform background charge, so no polaron goes with it.", "The potential's own figures come from structures that the learned potential PET-MAD relaxed and DFT didn't. The potential was trained on r²SCAN, and has no notion of charge.", "An element's sites are numbered in the order in which the structure lists them.", "The search follows a limited number of forms and hops, and can miss a lower path.", "Fixed settings of the search for hops, unless a run says otherwise: BFGS relaxes the defect's forms to 0.015 eV/Å or for 150 steps, whichever comes first. Each hop is first relaxed halfway along, in up to 5 of the roomiest ways past the atoms in between. Only hops that may bear on a barrier, and a few more, get a band, by one of those ways. Another way gets one only if its middle lies below that band's top, so a lower way can be missed. A band starts with 5 to 9 images between its ends, and has springs of 1 eV/Å² and the improved tangent. FIRE moves it to 0.3 eV/Å or for 25 steps, and then, with its top image climbing and looser limits for the others, to 0.04 eV/Å or for 80 steps. A band that passes a resting place is split there. A top image that hasn't settled is then moved on its own, by BFGS. A hop is given up if its ends relax to other places, if over 0.12 eV/Å is left on its top image, or if an atom jumps over 2.2 Å between images. In a larger cell BFGS relaxes each form and saddle to 0.01 eV/Å or for 110 steps, with a saddle kept from moving along its unstable mode, or along its band if none is found. It counts as lost there if its fastest atom's distance to one of its 4 nearest neighbours changes by over 0.3 Å. Any band still running 120 minutes into the search is stopped, and so is any relaxation at 180 minutes.", "Fixed settings of the denser bands in PET-MAD: up to 12 hops that still have no saddle, and may decide the easiest path or the barrier that was asked for, get such bands from two starts, and keep the lower. Those have 7 to 35 images between their ends, whatever number the run has set, and springs of 5 eV/Å². FIRE moves them whole for up to 250 steps, and only then do their top images climb, by BFGS. They are given up 220 minutes into the search, and in this potential the search's other two limits on time are 180 minutes longer than usual.", "Fixed settings of DFT's correction of a hop: it takes up to 10 quasi-Newton steps, which start from the potential's force constants and move no atom over 0.2 Å. They end once the next is predicted to change the energy by under 0.02 eV, or 0.06 after the last that is allowed, and that change is added. A saddle whose first forces reach 0.15 eV/Å (rms) is also tested by a step off it, if any step is left.", "The remaining notes are on the crystal's structure and ground state.", "The gap in r²SCAN is typically 20 to 30% too narrow, by our tests."], "caution": "Some of these results are doubtful; see the notes after them.", "values": {"barrier_in_all_three_directions_eV": 2.57, "hops_calculated_in_DFT": [{"between": "Ba3 and Ba3", "length_Å": 5.09, "saddle_above_the_lowest_form_eV": 2.57}], "energy_above_the_lowest_form_eV": {"the form that turned up along a path": 0.0, "Ba1": 0.02, "Ba2": 0.09}, "neighbours_of_the_moving_ion": {"at_the_limiting_saddle": "6 O at 2.60 to 3.00 Å and 4 Si at 3.06 to 3.29 Å", "nearest_other_atom_there": "O at 3.33 Å", "nearest_O_there_had_they_not_moved": "2.16 to 3.10 Å", "nearest_O_when_it_is_on_its_lattice_site": "8 at 2.64 to 3.07 Å"}, "by_the_learned_potential_alone": {"barrier_in_all_three_directions_without_size_correction_eV": 2.55, "energies_along_the_limiting_hop_without_size_correction_eV": [0.22, 0.45, 1.04, 1.59, 2.06, 2.4, 2.55, 2.12, 1.11, 0.45, 0.25], "limiting_hop_bows_by_Å": 0.2}}, "structure": {"cell": {"a": 32.902, "b": 4.706, "c": 13.919, "beta": 98.02}, "sites": [["Ba", "4a", 0, 0, 0], ["Ba", "8f", 0.1119, 0.4835, 0.4445], ["Ba", "8f", 0.2181, 0.02, 0.8836], ["Si", "8f", 0.0494, 0.0774, 0.777], ["Si", "8f", 0.0714, 0.4271, 0.1608], ["Si", "8f", 0.1651, 0.4393, 0.209], ["Si", "8f", 0.193, 0.0592, 0.6012], ["O", "4e", 0, 0.9452, 0.25], ["O", "8f", 0.0435, 0.5032, 0.0624], ["O", "8f", 0.0627, 0.4083, 0.7598], ["O", "8f", 0.0649, 0.0086, 0.3859], ["O", "8f", 0.0676, 0.0921, 0.1896], ["O", "8f", 0.1194, 0.4802, 0.1466], ["O", "8f", 0.1599, -0.0234, 0.0062], ["O", "8f", 0.1677, 0.5139, 0.3204], ["O", "8f", 0.18, 0.1109, 0.1971], ["O", "8f", 0.1957, 0.3882, 0.6458], ["O", "8f", 0.2388, -0.0089, 0.581]], "relaxed_in": "r²SCAN", "starting_structure": "a measured one from the Crystallography Open Database"}, "ground_state": {"method": "r²SCAN", "program": "dft", "energy_above_hull_meV_per_atom": 4, "magnetic_order": "none"}, "notes_on_the_results": {"notes": ["In PET-MAD the perfect supercell is slightly unstable: relaxed from small random shifts, its atoms end up to 0.37 Å from their sites, and its energy falls by 0.7 meV per atom, or 0.10 eV in all. The hops are those of the distorted supercell, with one of each kind standing for the rest, though sites that should be alike differ by 0.03 eV.", "As the potential relaxes it in this supercell, without DFT, the vacancy can rest in several forms. The lowest turned up only along one of the paths, and is at Ba2. Another, which is 0.08 eV higher, is at Ba1. Another, which is 0.11 eV higher, is at Ba2. Another, which is 0.22 eV higher, is at Ba3.", "The potential, which knows no charge, moves atoms of another element by over 0.7 Å, so DFT also started the charged vacancy without that move. The two starts ended differently for 2 of the 2 forms that were tested. At its last step, settled or not, the lowest such cell that started without the move lay 0.08 eV above the lowest form in r²SCAN.", "The path also needs 3 other kinds of hop, with lower saddles, which this calculation left to the potential.", "The barrier isn't corrected for the strain between the defect and its periodic copies, which is often worth 0.1 eV. The potential's correction, from a cell of 272 atoms (16.8 Å), wasn't applied, since not every form and saddle could be followed into that cell. With the larger cell's energies, the potential's own barrier would go from 2.55 to 2.62 eV. No elastic band was run there, and its forms and saddles were only relaxed again, so one of them may have turned into another. By a sum over point charges, the charge's interaction with its copies makes the barrier too high by about 0.4 eV divided by the static permittivity, which wasn't calculated.", "On the potential's vacancy and saddle, r²SCAN found forces of 0.07 eV/Å (rms). Relaxing them in r²SCAN moved atoms by up to 0.11 Å. That took 1 step for the vacancy and 1 step for the saddle.", "Of 11 candidate hops, the potential has a finished band for 9. With no correction for the cell's size, it has the limiting hop's top at 2.55 eV. The lowest hops that this calculation left to the potential are one from Ba1 to Ba2, of 4.49 Å, with its top at 1.38 eV; one from Ba2 to Ba3, of 4.38 Å, at 1.41 eV; one from Ba2 to Ba3, of 4.40 Å, at 1.42 eV. Those with no finished band include one from Ba3 to Ba3, of 4.71 Å along b, whose roughly relaxed middle lies at 2.82 eV.", "The easiest path, which crosses the crystal along b, takes 1.46 eV, by a calculation that rests partly on structures which only the potential relaxed.", "In the supercell the potential has 1.38 eV for the saddle that limits its own easiest path, and on the same structures, with no atom moved, a second potential, PET-OMat, has 1.33 eV."]}, "run_times": {"this_property": ["The learned potential PET-MAD, relaxations and nudged elastic bands for a vacancy's hops, then single points of the smaller cell in PET-OMat (135 atoms, at least 9 paths, minima and saddles relaxed again with 271 atoms): 48 min on 16 vCPUs (AMD EPYC).", "The learned potential PET-MAD, finite-difference Hessian to precondition DFT's steps, 6 runs (135 atoms): 2.6 to 2.7 min each on 4 vCPUs (AMD EPYC), summing to 16 min.", "r²SCAN single point, 21 runs (135 atoms, 1 k-point, charged cell): 16 to 23 s each on 16 vCPUs (AMD EPYC), summing to 6.7 min.", "Together these used 16 vCPU-hours."]}}